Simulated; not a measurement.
{"formula": "Ba2LaMoO6", "space_group": "C2/m", "property": "a calculation that gave no result", "of": {"calculation": "magnetocrystalline anisotropy", "settings": {"functional": "r2SCAN", "self-consistent": false}}, "method": {"name": "magnetocrystalline anisotropy, for the crystal as relaxed in r²SCAN+U (U = 2.7 eV on Mo)", "program": "dft"}, "notes": ["The remaining notes are on the crystal's structure and ground state.", "The gap in r²SCAN+U may be too narrow, but a U on Mo or W can also open a gap in a crystal that is really a metal.", "r²SCAN+U can choose the wrong magnetic order, or give one to a crystal that really has none.", "A U can give moments to a compound with one d electron that really has none, as it does the metal SrVO₃, and VO₂, whose ions really pair."], "structure": {"cell": {"a": 10.435, "b": 6.107, "c": 6.168, "beta": 125.54}, "sites": [["Ba", "4i", 0.2471, 0, 0.7376], ["La", "2a", 0, 0, 0], ["Mo", "2d", 0, 0.5, 0.5], ["O", "4i", 0.2807, 0, 0.2126], ["O", "8j", 0.0385, 0.2666, 0.3105]], "relaxed_in": "r²SCAN+U (U = 2.7 eV on Mo)", "starting_structure": "a calculated one, made by putting other elements into a structure from the Materials Project or the Crystallography Open Database and relaxing it with the learned potential PET-OMat"}, "ground_state": {"method": "r²SCAN+U", "program": "dft", "energy_above_hull_meV_per_atom": 16, "magnetic_order": "antiferromagnetic"}, "notes_on_the_results": {"notes": ["The anisotropy is not settled, since second variation couldn't be solved, and self-consistent runs alone aren't made for an order of so low a symmetry. The finest k-mesh has 60 points, with a smearing of 0.05 eV."]}, "run_times": {"this_calculation": ["r²SCAN single point with force-theorem magnetic anisotropy, stopped by an error (20 atoms, 32 k-points, spin-polarised): 48 s on 16 vCPUs (AMD EPYC).", "r²SCAN single point, 2 runs (20 atoms, spin-polarised): 32 s (32 k-points) and 46 s (60 k-points) on 16 vCPUs (AMD EPYC).", "pymatgen, Ewald sums of magnetic dipoles: 1 s on 4 vCPUs (AMD EPYC).", "Together these used 34 vCPU-minutes."]}}